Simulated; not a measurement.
{"film": "hydrogenated amorphous silicon nitride (SiN:H) with 20% H", "gas": "NH₃", "method": "Plane-wave PAW DFT in VASP 6.6.1, at Γ, in fixed periodic cells with one neutral molecule or atom of the gas. The learned potential PET-MAD-S 1.6, with D3, proposed the sites and paths, and chose the optimiser's steps. Any structure here was then relaxed on r²SCAN+rVV10's own forces, with a cutoff of 400 eV and VASP's standard PAW datasets for most non-metals. Those settings also gave the vibrations, and leave multiple bonds such as N₂'s about 1% too long. Energies are single points at those structures, with more accurate datasets and a cutoff of 600 eV, in r²SCAN+rVV10, rev-vdW-DF2, PBE0-D3(BJ) and r²SCAN. The last lacks long-range dispersion, and any of them may prefer another site or path than the first's. Spin is assumed to be absent. Energies have no zero-point or thermal term, unless they say so.", "cells": "The film is modelled by 5 periodic cells, with no surface, which were chosen from 12 for a low energy and a wide gap. Each was built from chosen groups, with no dangling bond, by Wooten, Winer and Weaire's bond switching on our own rough springs, at a chosen 2.5 g/cm³, so its chemistry is assumed, and a deposited film has more defects. The learned potential PET-MAD-S 1.6 then relaxed each, with or without a brief anneal, and kept whichever of 40 or more local disturbances lowered it, and r²SCAN+rVV10 relaxed it to zero stress. Relaxing them left one twofold N, in the fourth. This case tried 5 of them, with their atoms relaxed again in VASP.", "check_against_measurements": "This case has no verdict of its own. r²SCAN+rVV10's medians, with zero-point energy, were compared with measurements by marks that were set beforehand. For He, Ne, H₂, O₂, Ar and N₂ in plain, melt-quenched amorphous SiO₂ they're 0.07 eV from silica glass's heats of solution on average, and five bind too strongly. That passes the mark of 0.1 eV, but is 64% of their mean size, so it shows little more than that they're small. SiO₂ of ordinary density that was built by bond switching does the same.", "known_errors": "These are in r²SCAN+rVV10, with percentages of the values' mean size. A case's cells scatter by 0.12 eV (33%) on average, as a standard deviation, so a median of five is itself rough. In cells of 22 films, nearly all of light elements, eight k-points, relaxing at the final settings, or single points in a second code (our DFT code) each moved the value by at most 0.006 eV (under 2%) on average, as did eight copies of the cell with one molecule, in the learned potential. A harder search from another seed found a site more than 0.05 eV lower in 1 of 30 cells, by 0.38 eV (57% of that one).", "film_alone": {"atoms_in_a_cell": {"Si": 44, "N": 62, "H": 26}, "density_g_per_cm3": 2.52, "median_gap_at_Γ_eV": {"r²SCAN+rVV10": 4.0, "rev-vdW-DF2": 3.49, "PBE0-D3(BJ)": 5.73, "r²SCAN": 4.16}}, "definitions": "A cell's energy of solution is that of moving one molecule or atom from the vacuum to the lowest site found in that cell, and is negative where it binds. The gas has to stay whole, with no new covalent bond, though it may bind to a metal's ion, and H₂O, NH₃, HF and H₂ to any cation. The potential relaxed it from dozens of starts in each cell, and r²SCAN+rVV10 from the lowest few of those. A real film also has rare sites that cells so small lack, which could hold the first of a gas more tightly. The gas's vibrations are harmonic, with the film held. One whose force constant is negative or under 0.05 eV/Å² is listed as soft, and is raised to that wherever it's used. The film's strain energy is that of its atoms as they stand, with the gas taken away, minus the relaxed film's. Two of the film's atoms count as bonded up to 0.33 Å beyond their covalent radii's sum, but not a metal to a metal, Si or Ge, nor two cations that only share an edge. A bond is listed as broken or made only if their distance also changes by more than 0.5 Å.", "cells_with_a_value": 5, "doubts": ["Some of these results are doubtful; see the notes after them."], "free_gas_in_r²SCAN+rVV10": {"bonds_Å": [1.017, 1.017, 1.018], "wavenumbers_per_cm": [1030, 1650, 1650, 3460, 3580, 3580]}, "median_energy_of_solution_eV": {"r²SCAN+rVV10": -0.82, "rev-vdW-DF2": -0.73, "PBE0-D3(BJ)": -0.83, "r²SCAN": -0.52}, "methods_with_dispersion_agree": {"on_the_sign": true, "spread_eV": 0.1, "as_a_percent_of_r²SCAN+rVV10's": 12}, "r²SCAN+rVV10's_median_with_the_gas's_zero-point_energy_eV": -0.69, "by_cell": {"cell 1": {"energy_above_the_free_gas_eV": {"r²SCAN+rVV10": -1.18, "rev-vdW-DF2": -1.07, "PBE0-D3(BJ)": -1.18, "r²SCAN": -0.86}, "r²SCAN+rVV10": {"zero-point_energy_above_the_free_gas's_eV": 0.16, "gas's_wavenumbers_per_cm": [190, 250, 290, 600, 760, 800, 1390, 1580, 1590, 3320, 3380, 3390], "gas's_bonds_Å": [1.027, 1.029, 1.03], "nearest_contacts_Å": "N···Si 1.83, H···N 2.16, H···N 2.24, H···H 2.25, H···H 2.33, H···N 2.34", "gas's_Bader_charge": -0.03, "from_its_centre_to_the_untouched_film's_nearest_atom_Å": 2.24, "film's_largest_move_Å": "H 0.86", "film's_strain_energy_eV": 1.63, "film's_bonds_changed": {"broken": {"Si–N": 1}}, "gas's_atoms_from_its_centre_Å": "N 0.03 0.00 0.07; H -0.37 0.92 -0.19; H 0.71 -0.21 -0.67; H -0.72 -0.69 -0.08", "film's_atoms_within_4_Å_of_that_centre": "Si 0.86 0.01 1.69; N 1.83 1.34 1.49; H -2.36 -0.49 1.44; N -0.40 0.38 2.76; N -1.24 -1.65 -1.95; N 0.02 -2.90 0.18; N -1.76 1.32 -1.89; N 1.79 -1.40 1.82; H -2.46 1.19 -1.16; H 1.32 2.21 1.66; Si -1.27 -0.14 -2.85; Si 0.01 -2.77 -1.54; N 0.41 0.19 -3.16; N 1.51 -2.01 -2.01; Si -1.72 -0.75 2.75; Si 1.50 -2.94 1.07; N -1.05 -2.31 2.61; H -1.55 2.80 1.77; Si -1.42 -3.21 1.19; Si 1.89 -0.74 -3.16; H 3.13 0.79 -1.95; H 0.56 1.09 -3.62; H 2.32 -2.59 -1.77; N -2.77 -2.81 0.13; H 1.94 3.36 -0.88; Si -2.77 -2.38 -1.60"}}, "cell 2": {"energy_above_the_free_gas_eV": {"r²SCAN+rVV10": -0.62, "rev-vdW-DF2": -0.55, "PBE0-D3(BJ)": -0.63, "r²SCAN": -0.33}, "r²SCAN+rVV10": {"zero-point_energy_above_the_free_gas's_eV": 0.09, "gas's_wavenumbers_per_cm": [110, 180, 230, 260, 410, 470, 1180, 1630, 1650, 3380, 3480, 3490], "gas's_bonds_Å": [1.023, 1.023, 1.024], "nearest_contacts_Å": "N···H 1.89, N···H 2.13, H···H 2.13, H···N 2.29, H···H 2.30, H···N 2.38", "gas's_Bader_charge": 0.01, "from_its_centre_to_the_untouched_film's_nearest_atom_Å": 0.93, "film's_largest_move_Å": "H 3.87", "film's_strain_energy_eV": 0.12, "film's_bonds_changed": "none", "gas's_atoms_from_its_centre_Å": "N -0.07 -0.02 -0.01; H 0.51 -0.83 0.19; H 0.34 0.40 -0.85; H 0.12 0.67 0.73", "film's_atoms_within_4_Å_of_that_centre": "H -1.71 -0.03 -0.94; H -1.41 -1.07 1.26; H -1.04 2.37 0.19; N -2.54 0.07 -1.55; H -0.35 0.02 2.99; H 2.02 -1.24 1.88; N 2.56 -1.42 1.03; N 2.61 1.71 0.13; N -0.65 2.90 0.96; N -1.87 -1.75 1.87; H 0.92 -1.19 -2.83; Si 3.22 0.03 0.22; H -0.86 2.72 -1.66; H 2.69 -1.19 -1.74; N -0.16 -3.13 -1.38; H -1.15 -2.93 -1.57; N 3.33 -0.47 -1.41; H 2.80 2.21 1.01; N 0.38 -3.23 1.83; N 1.63 2.26 -2.57; N -2.39 1.53 2.52; Si 0.20 -3.79 0.18; Si 2.26 2.93 -1.08; Si -0.12 2.62 -2.91; N -0.83 1.19 -3.69"}}, "cell 3": {"energy_above_the_free_gas_eV": {"r²SCAN+rVV10": -0.82, "rev-vdW-DF2": -0.68, "PBE0-D3(BJ)": -1.01, "r²SCAN": -0.51}, "r²SCAN+rVV10": {"zero-point_energy_above_the_free_gas's_eV": 0.17, "gas's_wavenumbers_per_cm": [270, 410, 450, 510, 830, 940, 1380, 1530, 1630, 2980, 3360, 3490], "gas's_bonds_Å": [1.018, 1.028, 1.047], "nearest_contacts_Å": "H···N 1.78, N···Si 1.89, H···H 2.04, H···N 2.11, H···H 2.17, H···N 2.26", "gas's_Bader_charge": -0.05, "from_its_centre_to_the_untouched_film's_nearest_atom_Å": 1.89, "film's_largest_move_Å": "H 0.69", "film's_strain_energy_eV": 1.01, "film's_bonds_changed": "none", "gas's_atoms_from_its_centre_Å": "N -0.02 -0.05 -0.04; H -0.39 0.89 -0.23; H -0.27 -0.21 0.96; H 0.99 0.00 -0.16", "film's_atoms_within_4_Å_of_that_centre": "Si -1.02 -1.33 -1.02; H 1.09 0.28 -2.17; N -2.48 -0.54 -0.21; N -1.49 -0.44 2.23; N 0.49 -2.42 -1.30; H 0.69 2.49 -1.22; N 2.21 -1.72 0.66; N -1.27 -0.57 -2.57; N 2.91 0.78 -0.49; N 2.00 0.69 2.29; Si 1.08 1.70 -2.42; Si -2.98 1.07 -0.40; Si -2.83 -1.19 1.34; H -1.09 -0.91 3.04; Si -1.89 1.16 2.53; Si 3.18 -0.95 -0.61; N -2.69 1.71 1.15; N -2.15 2.05 -1.64; Si 1.28 -3.16 0.09; Si 2.45 -1.04 2.26; Si 2.94 1.61 1.07; Si -1.59 1.10 -2.99; N -0.52 2.13 2.81; N -2.03 -2.85 -0.81; H 2.25 2.91 0.94; Si 0.92 1.38 3.50; N 2.81 -1.44 -2.29; Si 1.45 -2.44 -2.72"}}, "cell 4": {"energy_above_the_free_gas_eV": {"r²SCAN+rVV10": -0.82, "rev-vdW-DF2": -0.81, "PBE0-D3(BJ)": -0.83, "r²SCAN": -0.58}, "r²SCAN+rVV10": {"zero-point_energy_above_the_free_gas's_eV": 0.07, "gas's_wavenumbers_per_cm": [80, 110, 150, 180, 310, 430, 1140, 1630, 1650, 3360, 3480, 3530], "gas's_bonds_Å": [1.021, 1.022, 1.027], "nearest_contacts_Å": "N···H 2.13, N···H 2.21, H···N 2.30, H···H 2.40, H···H 2.87, H···H 2.90", "gas's_Bader_charge": 0.02, "from_its_centre_to_the_untouched_film's_nearest_atom_Å": 2.23, "film's_largest_move_Å": "H 0.15", "film's_strain_energy_eV": 0.05, "film's_bonds_changed": "none", "gas's_atoms_from_its_centre_Å": "N 0.05 0.05 0.00; H 0.26 -0.78 -0.56; H -0.15 -0.30 0.94; H -0.84 0.41 -0.36", "film's_atoms_within_4_Å_of_that_centre": "H 1.23 1.57 -0.93; H 1.11 1.68 1.05; H -0.24 1.44 2.60; N 1.64 2.44 -1.28; N -2.51 1.05 -1.81; N 1.53 2.56 1.36; H -2.02 -1.46 -2.43; H 2.62 -1.30 -2.11; H -2.40 -0.21 2.77; Si -2.15 -0.12 -3.02; N -3.10 -0.16 2.04; H -2.18 -3.10 -0.05; H 3.69 -0.82 0.36; N -2.49 -2.93 0.91; H -0.06 -3.74 1.35; Si 1.73 3.59 0.02"}}, "cell 5": {"energy_above_the_free_gas_eV": {"r²SCAN+rVV10": -0.76, "rev-vdW-DF2": -0.73, "PBE0-D3(BJ)": -0.79, "r²SCAN": -0.52}, "r²SCAN+rVV10": {"zero-point_energy_above_the_free_gas's_eV": 0.08, "gas's_wavenumbers_per_cm": ["soft", 110, 130, 200, 360, 440, 1120, 1620, 1640, 3410, 3520, 3540], "gas's_bonds_Å": [1.02, 1.022, 1.022], "nearest_contacts_Å": "N···H 1.86, H···H 2.08, H···H 2.37, H···N 2.45, H···H 2.49, N···N 2.90", "gas's_Bader_charge": 0.03, "from_its_centre_to_the_untouched_film's_nearest_atom_Å": 2.0, "film's_largest_move_Å": "H 0.11", "film's_strain_energy_eV": 0.08, "film's_bonds_changed": "none", "gas's_atoms_from_its_centre_Å": "N -0.02 -0.07 0.00; H -0.40 0.40 -0.82; H -0.38 0.44 0.81; H 1.00 0.08 -0.03", "film's_atoms_within_4_Å_of_that_centre": "H -0.32 -1.90 -0.07; H -2.00 1.73 -0.94; H -1.51 -1.16 -2.22; N -0.22 -2.96 -0.02; H 1.53 -2.14 1.89; N -1.98 0.55 2.66; N 1.98 -2.65 -0.77; H -0.30 1.92 -2.78; Si 1.35 -3.09 0.79; N -1.99 -2.26 2.10; Si -1.56 -1.01 3.21; N 3.11 -0.22 -2.08; H 2.45 -0.06 -2.85; Si -2.85 -1.72 -1.95; N -2.89 -2.68 -0.51"}}}, "notes_on_the_results": {"doubts": ["The gas broke up or bonded to the film in 72 of the learned potential's 1032 relaxations to a site. Those runs are left out. Many starts force it into tight places, so that share isn't a likelihood. Such a reaction could hold it more tightly, or carry it through in another form.", "At cell 2's lowest site, the film has settled 0.09 eV below its first form, even with the gas taken out, so that energy counts from the settled film."]}, "run_times": ["r²SCAN+rVV10 relaxation and vibrations of the free gas, in VASP (4 atoms): 650 s on 16 vCPUs (Intel Xeon).", "single points in r²SCAN+rVV10, then rev-vdW-DF2, then r²SCAN, then PBE0-D3(BJ), in VASP, 17 runs (4 to 136 atoms): 165 to 2,034 s each on 16 vCPUs (AMD EPYC, Intel Xeon).", "r²SCAN+rVV10 relaxation of the film alone, in VASP, 9 runs (132 atoms): 137 to 550 s each on 16 vCPUs (AMD EPYC, Intel Xeon).", "the search for sites and paths with the learned potential PET-MAD-S 1.6, 5 runs (136 atoms): 5,393 to 11,432 s each on 16 vCPUs (AMD EPYC).", "r²SCAN+rVV10 relaxation of the gas at a site, in VASP, 15 runs (136 atoms): 171 to 473 s each on 16 vCPUs (AMD EPYC, Intel Xeon).", "r²SCAN+rVV10 search for the saddle at a top, in VASP, 29 runs (136 atoms): 297 to 752 s each on 16 vCPUs (AMD EPYC, Intel Xeon).", "r²SCAN+rVV10 relaxations from both sides of the highest top, in VASP, 5 runs (136 atoms): 1,214 to 2,501 s each on 16 vCPUs (AMD EPYC, Intel Xeon).", "single points in r²SCAN+rVV10, in VASP, 10 runs (132 atoms): 206 to 437 s each on 16 vCPUs (AMD EPYC, Intel Xeon).", "r²SCAN+rVV10 vibrations of the gas in the held film, in VASP, 10 runs (136 atoms): 958 to 1,428 s each on 16 vCPUs (AMD EPYC, Intel Xeon)."]}